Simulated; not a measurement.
{"formula": "Sb3O4F", "space_group": "P2_1/c", "property": "orbital make-up of the electronic states", "method": {"name": "r²SCAN, with Löwdin's projections of the states", "program": "our DFT code", "known_error": "In our tests on 61 crystals, our DFT code and VASP agreed within 0.05 eV on a centre and 1 point on a share nine times in ten, but another choice of orbitals often changes a share by 10 to 60% of itself, and typically moves a centre by 0.1 eV, or by 0.3 for an early metal's d and 0.7 for a metal's p."}, "notes": ["Our DFT code projects the states on free atoms' orbitals, made orthogonal by Löwdin's method, and our own script averages over energy, so counts and shares are approximate.", "A shell's centre is the mean energy of the middle 80% of its filled states, over all its element's atoms, and its marks are the means around their 10% and 90% points. Its count includes its share of the bonds, so a formally empty shell has one too.", "What a shell has below the lowest energy that is counted, as in the 2s bands of N, O and F, is left out, so its count can be short.", "Energies are from the valence-band top, and states are counted down to −12 eV, or −17 for Sb 5s. A shell may have gaps between its marks, so its centre is a mean and needn't be a level. Weight in a distant band can pull a mark far out, and the centre too.", "The shares of the highest filled and the lowest empty state are means over any states that are degenerate with them. Those within 0.3 eV can differ, since a flatter band nearby can outweigh that state.", "The rest of the states lies in shells that aren't named, such as most elements' outer s, or in no orbital, as between the atoms.", "These states are calculated without spin–orbit coupling, which would split Sb 5p.", "The remaining notes are on the crystal's structure and ground state.", "The gap in r²SCAN is typically 20 to 30% too narrow, by our tests."], "values": {"filled_shells": {"Sb 5s": {"electrons_per_atom": 1.5, "centre_eV": -6.01, "lower_mark_eV": -9.5, "upper_mark_eV": -0.7}, "Sb 5p": {"electrons_per_atom": 1.5, "centre_eV": -3.51, "lower_mark_eV": -5.8, "upper_mark_eV": -0.7}, "O 2p": {"electrons_per_atom": 5.0, "centre_eV": -3.19, "lower_mark_eV": -7.1, "upper_mark_eV": -1.1}, "F 2p": {"electrons_per_atom": 5.6, "centre_eV": -4.05, "lower_mark_eV": -6.0, "upper_mark_eV": -2.4}}, "shares_within_0.3_eV_of_the_valence_band_top_percent": {"O 2p": 52, "Sb 5s": 24, "Sb 5p": 19, "F 2p": 3, "the rest": 2}, "shares_within_0.3_eV_of_the_conduction_band_bottom_percent": {"Sb 5p": 70, "O 2p": 10, "Sb 5s": 2, "F 2p": 2, "the rest": 16}, "shares_of_the_highest_filled_state_percent": {"O 2p": 52, "Sb 5s": 26, "Sb 5p": 19, "F 2p": 1, "the rest": 2}, "shares_of_the_lowest_empty_state_percent": {"Sb 5p": 72, "O 2p": 9, "F 2p": 3, "Sb 5s": 1, "the rest": 15}}, "structure": {"cell": {"a": 5.657, "b": 4.788, "c": 20.553, "beta": 94.27}, "sites": [["Sb", "4e", 0.1825, 0.0715, 0.0811], ["Sb", "4e", 0.2092, 0.0587, 0.7348], ["Sb", "4e", 0.3102, 0.5186, 0.9282], ["O", "4e", 0.1045, 0.1231, 0.6423], ["O", "4e", 0.0937, 0.6689, 0.7301], ["O", "4e", 0.1173, 0.6968, 0.4689], ["O", "4e", 0.3775, 0.1685, 0.5297], ["F", "4e", 0.3972, 0.6819, 0.3613]], "relaxed_in": "r²SCAN", "starting_structure": "a calculated one from the Materials Cloud three-dimensional crystals database, as copied in the data set Massive Atomic Diversity"}, "ground_state": {"method": "r²SCAN", "program": "our DFT code", "energy_above_hull_meV_per_atom": 0, "magnetic_order": "none"}, "run_times": {"this_property": ["Our DFT code, r²SCAN single point with density of states (32 atoms, 90 k-points, 360-point k-mesh for the density of states): 86 s on 16 vCPUs (AMD EPYC)."]}}